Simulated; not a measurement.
{"formula": "Ba2Ag3Zn2", "space_group": "C2/m", "property": "relaxed structure and formation energy", "method": {"name": "r²SCAN", "program": "dft", "known_error": "On alloys and other crystals with few anions or none in our tests, it missed measured formation enthalpies by 0.05 eV per atom and volumes by 1.5% on average. Its competing phases and elements may have used any of our builds. Put on one zero, their energies agreed within 0.13 meV per atom in nine of ten, but about one magnetic run in fifty ended in another state."}, "notes": ["A learned potential took the relaxation's first steps, and DFT finished it. No distortion of lower symmetry was looked for, except any that an order of spins or orbitals brings, so the crystal may be unstable against one.", "The hull is built from a list of measured and predicted phases of these elements, in the same method. Most of those were relaxed by a learned potential and then loosely by DFT, which in a few left the potential's cell as it was.", "In our tests the cohesive energies of 22 transition metals missed by 0.4 eV per atom on average, and a compound carries its elements' errors in proportion.", "The states at the Fermi level are averaged over about 0.1 eV.", "A label such as Ag1 counts that element's sites, in the structure's order.", "The formation energy is relative to bcc Ba, fcc Ag and hcp Zn.", "Our list of phases has no other structure of this formula, so none was compared."], "structure": {"cell": {"a": 11.001, "b": 4.9, "c": 7.157, "beta": 104.46}, "sites": [["Ba", "4i", 0.3651, 0, 0.2114], ["Ag", "2a", 0, 0, 0], ["Ag", "4i", 0.0997, 0, 0.3989], ["Zn", "4i", 0.3188, 0, 0.6733]], "relaxed_in": "r²SCAN", "before_relaxation": {"source": "a calculated one from the Alexandria database", "space_group": "C2/m", "cell": {"a": 11.261, "b": 4.867, "c": 7.27, "beta": 106.43}, "sites": [["Ba", "4i", 0.3625, 0, 0.2185], ["Ag", "2a", 0, 0, 0], ["Ag", "4i", 0.1017, 0, 0.4074], ["Zn", "4i", 0.3267, 0, 0.6987]]}}, "values": {"formation_energy_eV_per_atom": -0.167, "energy_above_hull_meV_per_atom": 112, "cohesive_energy_eV_per_atom": 2.4, "band_gap_eV": 0.0, "states_at_fermi_level_per_eV_per_atom": 0.65, "unenhanced_sommerfeld_coefficient_mJ_per_K2_per_mol_of_atoms": 1.54, "density_g_per_cm3": 6.48, "volume_Å3_per_atom": 26.69, "magnetic_order": "none", "dimensions_of_bonding": 3, "is_polar": false, "nearest_neighbours_Å": {"Ag–Zn": 2.7, "Ag–Ag": 2.79, "Ba–Zn": 3.37}, "neighbours": {"Ba": "5 Zn at 3.37 to 3.76 Å, 8 Ag at 3.41 to 3.92 Å and 2 Ba at 4.21 Å", "Ag1": "2 Ag at 2.79 Å (180° apart), 6 Ba (4 at 3.41 and 2 at 3.92 Å) and 4 Zn at 3.62 Å", "Ag2": "3 Zn at 2.70 Å, 2 Ag at 2.79 and 2.91 Å and 5 Ba (1 at 3.50, 2 at 3.57 and 2 at 3.66 Å)", "Zn": "3 Ag at 2.70 Å, 5 Ba at 3.37 to 3.76 Å and 2 Zn at 3.55 Å [2 more Ag at 3.62 Å]"}, "lowest_mixture_of_other_formulas": [{"formula": "BaAg2", "space_group": "P6/mmm", "share_of_atoms": 0.6, "formation_energy_eV_per_atom": -0.291, "structure_is_from": "the Materials Project"}, {"formula": "BaZn5", "space_group": "Cmcm", "share_of_atoms": 0.343, "formation_energy_eV_per_atom": -0.26, "structure_is_from": "the Materials Project"}, {"formula": "BaAg", "space_group": "Pnma", "share_of_atoms": 0.057, "formation_energy_eV_per_atom": -0.267, "structure_is_from": "the Materials Project"}], "energy_above_that_mixture_meV_per_atom": 112}, "notes_on_the_results": {"notes": ["The BaAg₂ in the mixture lies 7 meV per atom below a measured form, which is in space group Imma (COD 2009180).", "No lower state came from starting with parallel or opposed spins. The first, coarse run had moments, which died in the relaxation."]}, "run_times": {"relaxation_and_ground_state": ["The learned potential PET-MAD, first guess at the structure, which DFT may not use (7 atoms): 13 s on 4 vCPUs (Intel Xeon).", "r²SCAN single point, 8 runs (7 atoms): from 15 s (192 k-points, light settings) to 64 s (192 k-points, spin-polarised, light settings) on 4 vCPUs (Intel Xeon), summing to 4.5 min.", "r²SCAN single point, 5 runs: from 12 s (7 atoms, 480 k-points) to 53 s (14 atoms, 120 k-points, spin-polarised, light settings) on 16 vCPUs (Intel Xeon), summing to 2.2 min.", "r²SCAN relaxation, 2 runs (7 atoms, 240 k-points, spin-polarised, 5 steps): 35 to 47 s each on 16 vCPUs (Intel Xeon).", "r²SCAN single point with band energies (7 atoms, 240 k-points, bands at 388 k-points): 21 s on 16 vCPUs (Intel Xeon).", "Together these used 82 vCPU-minutes."]}}